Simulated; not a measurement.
{"material": "amorphous SiO₂/largely crystalline HfO₂ with an oxide layer of 75% V and 25% Sn", "family": "dipole layers between amorphous silica and largely crystalline hafnia", "design": {"dopant": "Sn", "codopant": "V", "share": 75}, "added_cations_1e14_per_cm2": {"Sn": 1.81, "V": 5.44}, "method": "Learned potentials made this structure. NEP89 quenched the two films, and PET-MAD relaxed them, and then, with every mass set to 25 u, melted the middle of the stack at 5000 K, held it at 3200 K for 4.5 ps, cooled it to 1400 K in 9 ps and then to 100 K, and relaxed it. r²SCAN at 500 eV (PAW, Γ point, dipole correction) then relaxed it for up to 12 steps, towards 0.12 eV/Å. Atoms tagged 0 stayed where the potentials put them, and those tagged 2 moved as one body. The undoped stacks' and crystalline oxides' values were calculated beforehand in the DFT code, with the same PAW files. A threshold shift is the vacuum step of a blank, which is the same stack with a layer of HfO₂, less this stack's.", "check_against_measurements": "This method missed its check: for six elements, differences between mean shifts were 0.32 V off, where 0.25 was allowed and predicting no change gives 0.44. That supports a large change's direction, and not its size. The other quantities are unchecked. No measured shift was compared for Sn. No measured shift was compared for V.", "limits": "There is no silicon channel, gate metal or fixed charge, and the layer was put at the interface by hand. The potentials have no explicit long-range electrostatics. PET-MAD's energies favour large dipoles more than r²SCAN's do, so it probably exaggerates differences between layers. The slab's free faces can set its gap. The melt's height is fixed by an assumed volume for each oxide, which the added thickness mostly repeats.", "note": "This is one small glass. Its step scatters from glass to glass by 0.6 to 1.2 V, depending on the layer, so only the mean of many is a prediction. A state's shares are as the DFT code divides it among the atoms, and another division would give other shares.", "zero_of_the_shifts": "The blank only adds HfO₂ to HfO₂, which should shift nothing, yet its vacuum step lies 0.26 ± 0.05 V from that of the stack with no layer, for an unknown cause. So the zero of these shifts is unsure by about that much, and those from the blank were mostly more negative than the measured ones. This layer's mean shift is negative from the blank and positive from the stack with no layer, so the calculation doesn't show which way it moves a threshold.", "threshold_shift_of_all_cells_V": {"mean": -0.144, "standard_error": 0.078, "cells": 119, "mean_from_the_stack_with_no_layer": 0.134}, "r2SCAN": {"vacuum_step_hafnia_less_silica_eV": -1.291, "slab_gap_eV": 1.707, "highest_filled_state_shares": {"O": 0.96, "Si": 0.0, "Hf": 0.04, "Sn": 0.0, "V": 0.0}, "lowest_empty_state_shares": {"O": 0.22, "Si": 0.0, "Hf": 0.01, "Sn": 0.0, "V": 0.77}, "threshold_shift_V": -0.061, "largest_force_left_eV_per_angstrom": 0.079, "dopants": {"Sn": {"effective_coordination_number": 6.44, "oxygen_bond_angstrom": 2.098, "share_of_its_oxygens_on_Si": 0.0, "share_of_its_oxygens_on_Hf": 0.91}, "V": {"effective_coordination_number": 3.74, "oxygen_bond_angstrom": 1.707, "share_of_its_oxygens_on_Si": 0.0, "share_of_its_oxygens_on_Hf": 0.5}}, "Si_O_Si_bridges": 47, "oxygens_on_one_Si": 2, "O_O_bonds": 0}, "structure_from_the_learned_potentials": {"cell_angstrom": [10.5, 10.5, 30.0], "elements": "O O O O Si O O Si O Si O Si O O O O O Si Si O O Si Si Si O Si O O O Si O O O Si Si O O O Si O Si O O Si O Si O O Si O O O O O Si O O O O O O Si O Si Si O O O Si O O Si O O Hf O O O O O Hf O Hf Hf O O O Hf Hf O Hf Hf O O Hf Hf O O O O O O O O O Hf O O Hf Hf O O O O O O O Hf O O O Hf Hf Hf O Hf Hf O O O Hf O O O Hf O O O Hf O Hf O Hf O O O O O O Sn O O O V O O V O O O V O V O O O O Sn V V O", "tags": "111010101100111010101010011111110101000001110000000000011001110011110001112212122212112122222111111122121221212212112121112111222212211221112122111111111111111111111111111", "positions_angstrom": [[2.615, 5.92, 11.654], [7.642, 8.204, 9.883], [9.853, 2.221, 12.209], [5.884, 2.443, 5.642], [0.768, 1.634, 11.651], [0.564, 1.267, 5.557], [7.123, 2.204, 11.983], [8.22, 1.629, 8.442], [8.937, 6.098, 9.468], [3.746, 5.372, 10.625], [4.979, 0.571, 7.408], [3.121, 4.092, 7.825], [6.811, 7.972, 12.519], [0.445, 9.296, 9.862], [0.856, 7.897, 12.063], [8.508, 2.124, 5.403], [9.083, 9.217, 11.796], [9.2, 8.319, 6.02], [1.474, 8.281, 9.128], [8.0, 7.351, 5.414], [5.683, 1.174, 9.81], [5.835, 0.018, 8.661], [7.552, 8.846, 11.391], [1.862, 1.843, 8.92], [3.276, 1.653, 5.774], [4.348, 7.833, 9.2], [8.55, 1.477, 9.999], [3.181, 4.946, 9.181], [0.029, 5.391, 11.519], [1.16, 6.504, 11.276], [8.637, 3.852, 10.511], [1.128, 6.803, 9.682], [7.012, 6.582, 7.691], [9.031, 5.344, 10.888], [3.934, 6.487, 6.312], [2.986, 8.59, 9.647], [9.583, 1.3, 7.639], [5.411, 6.386, 5.618], [4.66, 1.943, 6.592], [0.157, 7.94, 5.37], [6.974, 6.236, 6.089], [0.844, 0.078, 12.108], [3.196, 1.954, 9.848], [8.554, 2.456, 11.266], [1.915, 0.639, 7.828], [9.534, 1.0, 6.036], [1.792, 3.168, 7.957], [2.84, 7.321, 5.453], [8.152, 7.243, 8.651], [7.395, 0.229, 8.254], [2.162, 9.77, 5.567], [4.149, 7.168, 7.754], [7.429, 4.682, 5.771], [3.195, 5.057, 6.537], [1.643, 8.293, 5.95], [4.615, 1.502, 12.092], [4.736, 6.647, 10.284], [9.048, 9.944, 5.768], [7.467, 2.858, 7.684], [8.044, 5.776, 12.057], [4.246, 3.973, 11.307], [6.04, 1.133, 11.388], [4.41, 3.12, 7.681], [1.981, 0.748, 6.183], [3.545, 2.481, 11.349], [0.691, 1.75, 10.021], [5.413, 9.033, 9.06], [2.109, 2.429, 12.132], [7.337, 3.072, 6.076], [9.196, 7.953, 7.623], [1.437, 8.235, 7.547], [0.161, 9.252, 11.475], [3.971, 3.38, 21.009], [0.523, 5.931, 20.7], [2.195, 0.488, 24.202], [0.443, 6.886, 24.626], [7.436, 5.909, 20.833], [2.199, 9.734, 22.617], [5.617, 8.722, 18.833], [5.696, 9.742, 22.614], [9.194, 0.489, 24.2], [5.696, 7.214, 22.815], [9.104, 10.166, 20.491], [5.695, 0.491, 24.198], [7.385, 8.6, 21.002], [7.315, 1.505, 17.311], [5.695, 1.964, 22.808], [0.587, 7.341, 19.061], [7.446, 8.328, 23.098], [7.446, 4.446, 24.571], [5.695, 5.741, 24.203], [0.447, 3.074, 23.1], [3.947, 4.445, 24.574], [2.238, 0.911, 18.948], [7.185, 6.455, 13.641], [0.62, 2.114, 19.372], [10.203, 8.01, 17.201], [5.66, 3.318, 19.098], [9.618, 3.871, 18.72], [9.235, 1.354, 19.226], [0.446, 4.444, 24.571], [9.196, 7.21, 22.805], [0.265, 8.632, 20.652], [7.449, 6.888, 24.625], [7.329, 0.678, 20.831], [7.446, 3.078, 23.097], [2.196, 7.207, 22.812], [5.61, 0.738, 18.935], [3.944, 8.326, 23.102], [7.344, 7.389, 19.324], [7.446, 9.696, 24.573], [0.444, 9.693, 24.568], [7.622, 3.42, 20.801], [2.196, 1.957, 22.81], [3.931, 0.614, 20.801], [3.972, 8.556, 20.914], [3.943, 6.887, 24.63], [5.703, 4.783, 20.522], [9.197, 1.96, 22.81], [5.722, 6.182, 19.024], [0.43, 3.374, 20.953], [2.235, 4.797, 20.507], [3.945, 3.077, 23.099], [6.777, 10.091, 17.423], [8.645, 7.074, 14.8], [2.205, 9.974, 20.443], [2.195, 5.737, 24.203], [5.695, 4.492, 22.616], [3.945, 1.637, 24.626], [3.947, 9.695, 24.575], [9.231, 4.948, 20.539], [7.444, 1.638, 24.623], [9.193, 9.737, 22.615], [2.312, 3.408, 19.08], [5.629, 9.944, 20.542], [9.196, 4.487, 22.614], [0.445, 1.635, 24.629], [8.164, 9.594, 15.96], [3.933, 7.3, 19.174], [4.069, 2.205, 17.204], [9.195, 5.74, 24.197], [5.23, 6.316, 14.533], [0.446, 8.323, 23.097], [2.198, 4.486, 22.618], [2.219, 6.139, 18.868], [6.997, 4.334, 14.145], [5.897, 4.569, 16.49], [5.791, 2.182, 15.035], [0.105, 5.359, 16.671], [3.944, 2.095, 19.333], [9.172, 6.53, 19.149], [0.502, 0.616, 20.759], [2.9, 1.668, 14.973], [4.534, 5.623, 15.903], [8.558, 3.588, 16.074], [3.174, 4.492, 15.64], [4.449, 1.372, 15.836], [5.002, 10.332, 16.21], [7.443, 7.428, 17.186], [1.021, 3.502, 14.446], [6.877, 3.501, 15.54], [8.2, 9.412, 18.789], [9.995, 3.939, 17.024], [0.819, 2.712, 16.94], [6.655, 10.174, 11.55], [3.941, 5.911, 20.712], [2.281, 8.635, 18.933], [7.297, 2.065, 19.284], [8.749, 8.02, 16.287], [2.029, 3.111, 15.572], [4.133, 6.79, 16.974]]}, "structure_after_r2SCAN": {"cell_angstrom": [10.5, 10.5, 30.0], "elements": "O O O O Si O O Si O Si O Si O O O O O Si Si O O Si Si Si O Si O O O Si O O O Si Si O O O Si O Si O O Si O Si O O Si O O O O O Si O O O O O O Si O Si Si O O O Si O O Si O O Hf O O O O O Hf O Hf Hf O O O Hf Hf O Hf Hf O O Hf Hf O O O O O O O O O Hf O O Hf Hf O O O O O O O Hf O O O Hf Hf Hf O Hf Hf O O O Hf O O O Hf O O O Hf O Hf O Hf O O O O O O Sn O O O V O O V O O O V O V O O O O Sn V V O", "tags": "111010101100111010101010011111110101000001110000000000011001110011110001112212122212112122222111111122121221212212112121112111222212211221112122111111111111111111111111111", "positions_angstrom": [[2.61, 5.912, 11.642], [7.629, 8.193, 9.89], [9.849, 2.212, 12.202], [5.884, 2.443, 5.642], [0.764, 1.628, 11.647], [0.564, 1.267, 5.557], [7.116, 2.192, 11.991], [8.22, 1.629, 8.442], [8.932, 6.102, 9.481], [3.744, 5.36, 10.62], [4.979, 0.571, 7.408], [3.121, 4.092, 7.825], [6.832, 7.965, 12.544], [0.44, 9.284, 9.855], [0.848, 7.887, 12.05], [8.508, 2.124, 5.403], [9.084, 9.21, 11.795], [9.2, 8.319, 6.02], [1.476, 8.274, 9.125], [8.0, 7.351, 5.414], [5.681, 1.162, 9.82], [5.835, 0.018, 8.661], [7.552, 8.84, 11.397], [1.862, 1.843, 8.92], [3.276, 1.653, 5.774], [4.348, 7.828, 9.201], [8.541, 1.482, 10.0], [3.169, 4.938, 9.184], [0.032, 5.377, 11.506], [1.158, 6.492, 11.265], [8.614, 3.852, 10.524], [1.128, 6.794, 9.672], [7.012, 6.582, 7.691], [9.029, 5.339, 10.896], [3.934, 6.487, 6.312], [2.985, 8.578, 9.656], [9.583, 1.3, 7.639], [5.411, 6.386, 5.618], [4.66, 1.943, 6.592], [0.157, 7.94, 5.37], [6.974, 6.236, 6.089], [0.838, 0.07, 12.099], [3.191, 1.95, 9.854], [8.543, 2.452, 11.271], [1.915, 0.639, 7.828], [9.534, 1.0, 6.036], [1.792, 3.168, 7.957], [2.84, 7.321, 5.453], [8.152, 7.243, 8.651], [7.395, 0.229, 8.254], [2.162, 9.77, 5.567], [4.149, 7.168, 7.754], [7.429, 4.682, 5.771], [3.195, 5.057, 6.537], [1.643, 8.293, 5.95], [4.606, 1.487, 12.095], [4.736, 6.634, 10.277], [9.048, 9.944, 5.768], [7.467, 2.858, 7.684], [8.062, 5.767, 12.084], [4.241, 3.965, 11.314], [6.033, 1.122, 11.396], [4.41, 3.12, 7.681], [1.981, 0.748, 6.183], [3.54, 2.473, 11.357], [0.689, 1.751, 10.019], [5.408, 9.033, 9.061], [2.104, 2.418, 12.138], [7.337, 3.072, 6.076], [9.196, 7.953, 7.623], [1.437, 8.235, 7.547], [0.159, 9.245, 11.465], [3.977, 3.36, 21.06], [0.535, 5.926, 20.754], [2.197, 0.471, 24.256], [0.445, 6.87, 24.681], [7.447, 5.891, 20.896], [2.201, 9.718, 22.672], [5.639, 8.702, 18.873], [5.698, 9.725, 22.669], [9.196, 0.473, 24.254], [5.698, 7.198, 22.87], [9.101, 10.159, 20.553], [5.697, 0.475, 24.253], [7.392, 8.586, 21.049], [7.306, 1.492, 17.354], [5.697, 1.948, 22.863], [0.598, 7.315, 19.111], [7.449, 8.312, 23.152], [7.448, 4.43, 24.626], [5.697, 5.725, 24.258], [0.449, 3.058, 23.154], [3.949, 4.429, 24.629], [2.249, 0.877, 19.007], [7.21, 6.455, 13.667], [0.627, 2.091, 19.439], [10.219, 8.001, 17.248], [5.658, 3.292, 19.161], [9.688, 3.862, 18.767], [9.238, 1.342, 19.28], [0.448, 4.428, 24.626], [9.198, 7.193, 22.86], [0.259, 8.622, 20.687], [7.451, 6.872, 24.68], [7.327, 0.671, 20.89], [7.448, 3.062, 23.152], [2.198, 7.191, 22.866], [5.623, 0.711, 18.994], [3.946, 8.31, 23.156], [7.357, 7.359, 19.383], [7.448, 9.68, 24.628], [0.446, 9.677, 24.623], [7.635, 3.408, 20.826], [2.198, 1.941, 22.865], [3.936, 0.59, 20.859], [3.986, 8.536, 20.963], [3.946, 6.871, 24.684], [5.715, 4.762, 20.58], [9.199, 1.944, 22.865], [5.733, 6.158, 19.088], [0.436, 3.366, 21.004], [2.241, 4.775, 20.562], [3.947, 3.061, 23.154], [6.798, 10.073, 17.474], [8.66, 7.066, 14.83], [2.209, 9.946, 20.497], [2.197, 5.721, 24.258], [5.697, 4.476, 22.671], [3.947, 1.621, 24.68], [3.949, 9.679, 24.63], [9.245, 4.936, 20.601], [7.446, 1.622, 24.678], [9.195, 9.721, 22.67], [2.322, 3.374, 19.139], [5.638, 9.917, 20.603], [9.198, 4.47, 22.668], [0.448, 1.619, 24.684], [8.162, 9.571, 16.008], [3.942, 7.267, 19.242], [4.092, 2.169, 17.25], [9.197, 5.724, 24.252], [5.274, 6.29, 14.58], [0.448, 8.307, 23.152], [2.2, 4.47, 22.673], [2.232, 6.108, 18.913], [7.065, 4.322, 14.2], [5.956, 4.568, 16.535], [5.821, 2.189, 15.074], [0.141, 5.338, 16.718], [3.95, 2.066, 19.396], [9.184, 6.492, 19.193], [0.51, 0.602, 20.818], [2.944, 1.638, 14.998], [4.575, 5.598, 15.951], [8.588, 3.536, 16.153], [3.241, 4.45, 15.717], [4.49, 1.351, 15.878], [5.031, 10.31, 16.243], [7.494, 7.384, 17.242], [1.091, 3.485, 14.474], [6.924, 3.484, 15.59], [8.203, 9.4, 18.842], [10.046, 3.913, 17.073], [0.869, 2.699, 16.96], [6.651, 10.164, 11.564], [3.948, 5.887, 20.773], [2.291, 8.604, 18.996], [7.298, 2.043, 19.327], [8.775, 8.003, 16.328], [2.084, 3.076, 15.611], [4.174, 6.755, 17.027]]}, "run_times": ["melt and quench of 2 cells with the learned potential PET-MAD, 64 runs (171 atoms): 2,137 to 6,844 s each on 4 vCPUs (AMD EPYC, Intel Xeon).", "r²SCAN relaxation, 128 runs (171 atoms): 112 to 1,856 s each on 16 vCPUs (AMD EPYC, Intel Xeon).", "HSE06 single point, 4 runs (171 atoms): 634 to 1,281 s each on 16 vCPUs (AMD EPYC, Intel Xeon)."]}